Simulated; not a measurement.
{"formula": "C15H18O3", "space_group": "C2", "property": "electric field gradients and quadrupole couplings", "method": {"name": "r²SCAN+rVV10", "program": "dft", "known_error": "In our tests on 74 crystals, 83 quadrupole couplings of various elements lay typically 10% from the measured ones, and within 25% four times in five, though small ones can be far off."}, "notes": ["The gradients are for atoms at rest. Vzz is the tensor's principal value of largest size. A coupling is the size of eQVzz/h, for the isotope's tabulated quadrupole moment Q (Stone, IAEA, INDC(NDS)-0833, 2021). A site's number counts its element's sites in the structure's order.", "Our tests had no ²H. Where water or a CH₃, NH₃ or NH₄ group turns, a measured coupling is an average, and can be far smaller.", "The remaining notes are on the crystal's structure and ground state.", "In a crystal of molecules, the gap in r²SCAN+rVV10 was typically 35 to 45% narrower than by G₀W₀ in our tests."], "caution": "Some of these results are doubtful; see the notes after them.", "values": {"sites": {"C1": {"Vzz_1e21_V_per_m2": 0.54, "asymmetry": 0.25}, "C2": {"Vzz_1e21_V_per_m2": 0.3, "asymmetry": 0.83}, "C3": {"Vzz_1e21_V_per_m2": 2.99, "asymmetry": 0.25}, "C4": {"Vzz_1e21_V_per_m2": 3.87, "asymmetry": 0.17}, "C5": {"Vzz_1e21_V_per_m2": 2.77, "asymmetry": 0.4}, "C6": {"Vzz_1e21_V_per_m2": 0.7, "asymmetry": 0.9}, "C7": {"Vzz_1e21_V_per_m2": 2.11, "asymmetry": 0.48}, "C8": {"Vzz_1e21_V_per_m2": -0.48, "asymmetry": 0.69}, "C9": {"Vzz_1e21_V_per_m2": 2.27, "asymmetry": 0.84}, "C10": {"Vzz_1e21_V_per_m2": 2.01, "asymmetry": 0.94}, "C11": {"Vzz_1e21_V_per_m2": 0.78, "asymmetry": 0.06}, "C12": {"Vzz_1e21_V_per_m2": 0.66, "asymmetry": 0.95}, "C13": {"Vzz_1e21_V_per_m2": 4.94, "asymmetry": 0.09}, "C14": {"Vzz_1e21_V_per_m2": 2.34, "asymmetry": 0.62}, "C15": {"Vzz_1e21_V_per_m2": -3.65, "asymmetry": 0.84}, "H1": {"Vzz_1e21_V_per_m2": 2.75, "asymmetry": 0.02, "isotope": "2H", "quadrupole_coupling_size_MHz": 0.19, "highest_NQR_line_MHz": 0.144}, "H2": {"Vzz_1e21_V_per_m2": 2.73, "asymmetry": 0.0, "isotope": "2H", "quadrupole_coupling_size_MHz": 0.189, "highest_NQR_line_MHz": 0.142}, "H3": {"Vzz_1e21_V_per_m2": 2.75, "asymmetry": 0.02, "isotope": "2H", "quadrupole_coupling_size_MHz": 0.19, "highest_NQR_line_MHz": 0.144}, "H4": {"Vzz_1e21_V_per_m2": 4.09, "asymmetry": 0.15, "isotope": "2H", "quadrupole_coupling_size_MHz": 0.283, "highest_NQR_line_MHz": 0.223}, "H5": {"Vzz_1e21_V_per_m2": 2.79, "asymmetry": 0.02, "isotope": "2H", "quadrupole_coupling_size_MHz": 0.193, "highest_NQR_line_MHz": 0.146}, "H6": {"Vzz_1e21_V_per_m2": 2.79, "asymmetry": 0.02, "isotope": "2H", "quadrupole_coupling_size_MHz": 0.193, "highest_NQR_line_MHz": 0.146}, "H7": {"Vzz_1e21_V_per_m2": 2.87, "asymmetry": 0.04, "isotope": "2H", "quadrupole_coupling_size_MHz": 0.198, "highest_NQR_line_MHz": 0.151}, "H8": {"Vzz_1e21_V_per_m2": 2.72, "asymmetry": 0.06, "isotope": "2H", "quadrupole_coupling_size_MHz": 0.188, "highest_NQR_line_MHz": 0.144}, "H9": {"Vzz_1e21_V_per_m2": 2.86, "asymmetry": 0.1, "isotope": "2H", "quadrupole_coupling_size_MHz": 0.197, "highest_NQR_line_MHz": 0.153}, "H10": {"Vzz_1e21_V_per_m2": 2.89, "asymmetry": 0.03, "isotope": "2H", "quadrupole_coupling_size_MHz": 0.2, "highest_NQR_line_MHz": 0.151}, "H11": {"Vzz_1e21_V_per_m2": 2.91, "asymmetry": 0.06, "isotope": "2H", "quadrupole_coupling_size_MHz": 0.201, "highest_NQR_line_MHz": 0.154}, "H12": {"Vzz_1e21_V_per_m2": 2.59, "asymmetry": 0.04, "isotope": "2H", "quadrupole_coupling_size_MHz": 0.179, "highest_NQR_line_MHz": 0.136}, "H13": {"Vzz_1e21_V_per_m2": 2.83, "asymmetry": 0.04, "isotope": "2H", "quadrupole_coupling_size_MHz": 0.195, "highest_NQR_line_MHz": 0.148}, "H14": {"Vzz_1e21_V_per_m2": 2.63, "asymmetry": 0.03, "isotope": "2H", "quadrupole_coupling_size_MHz": 0.182, "highest_NQR_line_MHz": 0.138}, "H15": {"Vzz_1e21_V_per_m2": 2.53, "asymmetry": 0.01, "isotope": "2H", "quadrupole_coupling_size_MHz": 0.175, "highest_NQR_line_MHz": 0.131}, "H16": {"Vzz_1e21_V_per_m2": 2.56, "asymmetry": 0.06, "isotope": "2H", "quadrupole_coupling_size_MHz": 0.177, "highest_NQR_line_MHz": 0.135}, "H17": {"Vzz_1e21_V_per_m2": 2.78, "asymmetry": 0.03, "isotope": "2H", "quadrupole_coupling_size_MHz": 0.192, "highest_NQR_line_MHz": 0.146}, "H18": {"Vzz_1e21_V_per_m2": 2.79, "asymmetry": 0.04, "isotope": "2H", "quadrupole_coupling_size_MHz": 0.193, "highest_NQR_line_MHz": 0.147}, "O1": {"Vzz_1e21_V_per_m2": -17.2, "asymmetry": 0.93, "Vzz_axis": "at 89° to the line to its nearest atom, an H", "isotope": "17O", "quadrupole_coupling_size_MHz": 10.7, "highest_NQR_line_MHz": 2.85}, "O2": {"Vzz_1e21_V_per_m2": 14.1, "asymmetry": 0.55, "Vzz_axis": "at 37° to its shortest bond (to C)", "isotope": "17O", "quadrupole_coupling_size_MHz": 8.75, "highest_NQR_line_MHz": 2.49}, "O3": {"Vzz_1e21_V_per_m2": -14.2, "asymmetry": 0.06, "Vzz_axis": "at 89° to its shortest bond (to C)", "isotope": "17O", "quadrupole_coupling_size_MHz": 8.81, "highest_NQR_line_MHz": 2.64}}}, "structure": {"cell": {"a": 15.551, "b": 7.185, "c": 10.956, "beta": 103.61}, "sites": [["C", "4c", 0.0286, 0, 0.1848], ["C", "4c", 0.0396, 0.7676, 0.3582], ["C", "4c", 0.0563, 0.8027, 0.2265], ["C", "4c", 0.1209, 0.3537, 0.005], ["C", "4c", 0.1272, 0.8023, 0.445], ["C", "4c", 0.1329, 0.3916, 0.7271], ["C", "4c", 0.1425, 0.3663, 0.5956], ["C", "4c", 0.1573, 0.7692, 0.2473], ["C", "4c", 0.1926, 0.3254, 0.961], ["C", "4c", 0.1942, 0.808, 0.3862], ["C", "4c", 0.1981, 0.3306, 0.406], ["C", "4c", 0.2023, 0.2997, 0.8293], ["C", "4c", 0.2036, 0.8699, 0.1609], ["C", "4c", 0.2133, 0.3341, 0.547], ["C", "4c", 0.2172, 0.8248, 0.9568], ["H", "4c", 0.0137, 0.8551, 0.6237], ["H", "4c", 0.0187, 0.6227, 0.3645], ["H", "4c", 0.0428, 0.0139, 0.8255], ["H", "4c", 0.0396, 0.7249, 0.9167], ["H", "4c", 0.0441, 0.0334, 0.0953], ["H", "4c", 0.0621, 0.0997, 0.2553], ["H", "4c", 0.0556, 0.365, 0.9432], ["H", "4c", 0.0677, 0.3385, 0.7323], ["H", "4c", 0.0806, 0.387, 0.5261], ["H", "4c", 0.1268, 0.372, 0.1048], ["H", "4c", 0.1356, 0.8153, 0.5455], ["H", "4c", 0.1309, 0.5409, 0.7479], ["H", "4c", 0.129, 0.3598, 0.3615], ["H", "4c", 0.1649, 0.62, 0.2308], ["H", "4c", 0.2024, 0.1493, 0.8103], ["H", "4c", 0.2034, 0.0213, 0.1737], ["H", "4c", 0.2162, 0.1955, 0.3734], ["H", "4c", 0.2389, 0.4345, 0.3737], ["O", "4c", 0.0128, 0.67, 0.1365], ["O", "4c", 0.1578, 0.8352, 0.0292], ["O", "4c", 0.1939, 0.8175, 0.8434]], "relaxed_in": "r²SCAN+rVV10", "starting_structure": "a measured one from the Crystallography Open Database"}, "ground_state": {"method": "r²SCAN+rVV10", "program": "dft", "energy_above_hull_meV_per_atom": 182, "magnetic_order": "none"}, "notes_on_the_results": {"notes": ["By Löwdin's projections, O1's p orbital along the axis of Vzz holds 1.92 electrons, and the two across it 1.50 each on average; O2's p orbital along the axis of Vzz holds 1.29 electrons, and the two across it 1.69 each on average; O3's p orbital along the axis of Vzz holds 1.81 electrons, and the two across it 1.48 each on average. These counts move charge from anions to cations, so they compare only between sites with like neighbours, and to about 0.03 electron. In our tests such counts followed large changes of a gradient, but not always those of about 10%.", "Where the asymmetry is near 1, Vzz's sign and axis say little."]}, "run_times": {"this_property": ["r²SCAN+rVV10 single point with electric field gradients (72 atoms, 72 k-points): 20 s on 16 vCPUs (AMD EPYC).", "r²SCAN+rVV10 single point (72 atoms, 72 k-points): 21 s on 16 vCPUs (AMD EPYC).", "Together these used 11 vCPU-minutes."]}}